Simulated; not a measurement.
{"formula": "YSc2Sb3", "space_group": "I4/mmm", "property": "relaxed structure and formation energy", "method": {"name": "r²SCAN+rVV10", "program": "dft"}, "notes": ["A learned potential took the relaxation's first steps, and DFT finished it. No distortion of lower symmetry was looked for, except any that an order of spins or orbitals brings, so the crystal may be unstable against one.", "The values with spin–orbit coupling rest on a further run, with no atom moved. All the others leave it out.", "The hull is built from a list of measured and predicted phases of these elements, in the same method. Most of those were relaxed by a learned potential and then loosely by DFT, which in a few left the potential's cell as it was.", "In our tests the cohesive energies of 22 transition metals missed by 0.4 eV per atom on average, and a compound carries its elements' errors in proportion.", "The states at the Fermi level are averaged over about 0.1 eV.", "A label such as Sb1 counts that element's sites, in the structure's order.", "The formation energy is relative to hcp Y (ferromagnetic in r²SCAN+rVV10, unlike the real metal; the moments lower that metal by about 40 meV per Y atom), hcp Sc (ferromagnetic in r²SCAN+rVV10, unlike the real metal; the moments lower that metal by about 40 meV per Sc atom) and rhombohedral Sb.", "Our list of phases has no other structure of this formula, so none was compared."], "structure": {"cell": {"a": 4.234, "c": 17.876}, "sites": [["Y", "2a", 0, 0, 0], ["Sc", "4e", 0, 0, 0.334], ["Sb", "2b", 0, 0, 0.5], ["Sb", "4e", 0, 0, 0.171]], "relaxed_in": "r²SCAN+rVV10", "before_relaxation": {"source": "a calculated one from the Alexandria database", "space_group": "I4/mmm", "cell": {"a": 4.253, "c": 17.958}, "sites": [["Y", "2a", 0, 0, 0], ["Sc", "4e", 0, 0, 0.3342], ["Sb", "2b", 0, 0, 0.5], ["Sb", "4e", 0, 0, 0.1711]]}}, "values": {"formation_energy_eV_per_atom": -1.196, "energy_above_hull_meV_per_atom": 26, "cohesive_energy_eV_per_atom": 4.72, "band_gap_eV": 0.0, "states_at_fermi_level_per_eV_per_atom": 0.14, "unenhanced_sommerfeld_coefficient_mJ_per_K2_per_mol_of_atoms": 0.32, "density_g_per_cm3": 5.64, "volume_Å3_per_atom": 26.7, "magnetic_order": "none", "formation_energy_with_spin_orbit_eV_per_atom": -1.198, "band_gap_with_spin_orbit_eV": 0.0, "states_at_fermi_level_with_spin_orbit_per_eV_per_atom": 0.13, "dimensions_of_bonding": 3, "is_polar": false, "nearest_neighbours_Å": {"Sc–Sb": 2.91, "Y–Sb": 2.99}, "neighbours": {"Y": "6 Sb (4 at 2.99 and 2 at 3.06 Å) [octahedron]", "Sc": "6 Sb (1 at 2.91, 1 at 2.97 and 4 at 3.00 Å) [octahedron]", "Sb1": "2 Sc at 2.97 Å and 4 Y at 2.99 Å", "Sb2": "5 Sc (1 at 2.91 and 4 at 3.00 Å) and 1 Y at 3.06 Å"}, "lowest_mixture_of_other_formulas": [{"formula": "ScSb", "space_group": "Fm-3m", "share_of_atoms": 0.667, "formation_energy_eV_per_atom": -1.13, "structure_is_from": "the Materials Project"}, {"formula": "YSb", "space_group": "Fm-3m", "share_of_atoms": 0.333, "formation_energy_eV_per_atom": -1.405, "structure_is_from": "the Materials Project"}], "energy_above_that_mixture_meV_per_atom": 26}, "notes_on_the_results": {"notes": ["No lower state came from starting with parallel spins.", "Its electrons could fill whole bands, but these overlap the next by at least 1.22 eV."], "on_the_method": {"known_error": "On compounds with a large volume per atom in our tests, it missed measured formation enthalpies by 0.06 eV per atom and volumes by 1.7% on average. Its competing phases and elements may have used any of our builds. Put on one zero, their energies agreed within 0.13 meV per atom in nine of ten, but about one magnetic run in fifty ended in another state."}}, "run_times": {"relaxation_and_ground_state": ["The learned potential PET-MAD, first guess at the structure, which DFT may not use (6 atoms): 12 s on 4 vCPUs (AMD EPYC).", "r²SCAN+rVV10 single point, 5 runs (6 atoms): from 6 s (64 k-points, spin-polarised) to 10 s (576 k-points) on 4 vCPUs (AMD EPYC), summing to 38 s.", "r²SCAN+rVV10 relaxation (6 atoms, 243 k-points, 5 steps): 14 s on 4 vCPUs (AMD EPYC).", "r²SCAN+rVV10 single point with band energies (6 atoms, 243 k-points, bands at 157 k-points): 7 s on 16 vCPUs (AMD EPYC).", "r²SCAN+rVV10 single point with density of states (6 atoms, 147 k-points, 1,176-point k-mesh for the density of states): 11 s on 4 vCPUs (AMD EPYC).", "r²SCAN+rVV10+SOC single point with density of states (6 atoms, 147 k-points, 1,176-point k-mesh for the density of states): 13 s on 16 vCPUs (AMD EPYC).", "Together these used 10 vCPU-minutes."]}}